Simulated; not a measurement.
{"formula": "Y2AlSi2", "space_group": "Immm", "property": "barrier to an atom's migration", "of": {"atom": "Si", "mechanism": "interstitial", "path": "the easiest"}, "method": {"name": "r²SCAN in a supercell, on paths from nudged elastic bands in the learned potential PET-MAD", "program": "The DFT code, with UPET 0.3.1 and ASE 3.30 for the paths", "known_error": ""}, "notes": ["The barrier is the least energy, above the lowest form of one isolated interstitial, at which the hops that were found join into an endless path. The energy to make the interstitial, its binding to other defects, and zero-point motion are left out.", "The supercell has 60 atoms and repeats every 10.5 Å, with the crystal's lattice held. The interstitial is neutral, since the crystal is a metal.", "The potential's own figures, the hops' lengths and the size corrections come from structures that the learned potential PET-MAD relaxed and DFT didn't. The potential was trained on r²SCAN.", "Each energy has its own size correction, for the strain between the defect and its periodic copies, which the potential finds in a cell of 240 atoms.", "The search follows a limited number of forms and hops, and can miss a lower path.", "Fixed settings of the search for hops, unless a run says otherwise: BFGS relaxes the defect's forms to 0.015 eV/Å or for 150 steps, whichever comes first. Each hop is first relaxed halfway along, in up to 5 of the roomiest ways past the atoms in between. Only hops that may bear on a barrier, and a few more, get a band, by one of those ways. Another way gets one only if its middle lies below that band's top, so a lower way can be missed. A band starts with 5 to 9 images between its ends, and has springs of 1 eV/Å² and the improved tangent. FIRE moves it to 0.3 eV/Å or for 25 steps, and then, with its top image climbing and looser limits for the others, to 0.04 eV/Å or for 80 steps. A band that passes a resting place is split there. A top image that hasn't settled is then moved on its own, by BFGS. A hop is given up if its ends relax to other places, if over 0.12 eV/Å is left on its top image, or if an atom jumps over 2.2 Å between images. In a larger cell BFGS relaxes each form and saddle to 0.01 eV/Å or for 110 steps, with a saddle kept from moving along its unstable mode, or along its band if none is found. It counts as lost there if its fastest atom's distance to one of its 4 nearest neighbours changes by over 0.3 Å. Any band still running 120 minutes into the search is stopped, and so is any relaxation at 180 minutes.", "Fixed settings of the denser bands in PET-MAD: up to 12 hops that still have no saddle, and may decide the easiest path or the barrier that was asked for, get such bands from two starts, and keep the lower. Those have 7 to 35 images between their ends, whatever number the run has set, and springs of 5 eV/Å². FIRE moves them whole for up to 250 steps, and only then do their top images climb, by BFGS. They are given up 220 minutes into the search, and in this potential the search's other two limits on time are 180 minutes longer than usual.", "Fixed settings of DFT's correction of a hop: it takes up to 10 quasi-Newton steps, which start from the potential's force constants and move no atom over 0.2 Å. They end once the next is predicted to change the energy by under 0.02 eV, or 0.06 after the last that is allowed, and that change is added. A saddle whose first forces reach 0.15 eV/Å (rms) is also tested by a step off it, if any step is left."], "values": {"barrier_eV": 1.26, "path_crosses_the_crystal": "along a", "hops_calculated_in_DFT": [{"between": "form A and form A", "atoms_move_by_Å": [2.1, 2.09], "saddle_above_the_lowest_form_eV": 1.26}], "neighbours_of_the_atom_that_moves_farthest": {"at_the_limiting_saddle": "1 Si at 2.27 Å and 1 Al at 2.33 Å", "nearest_other_atom_there": "Y at 2.69 Å", "nearest_Si_when_it_is_on_its_lattice_site": "1 at 2.40 Å"}, "size_correction_in_the_barrier_eV": 0.05, "by_the_learned_potential_alone": {"barrier_eV": 1.0, "energies_along_the_limiting_hop_without_size_correction_eV": [0.0, 0.29, 0.76, 0.95, 0.72, 0.26, 0.0], "limiting_hop_bows_by_Å": 0.0}}, "structure": {"cell": {"a": 4.076, "b": 5.706, "c": 8.755}, "sites": [["Y", "4i", 0, 0, 0.2894], ["Al", "2b", 0, 0.5, 0.5], ["Si", "4g", 0, 0.2898, 0]], "relaxed_in": "r²SCAN", "starting_structure": "a measured one from the Crystallography Open Database"}, "ground_state": {"method": "r²SCAN", "program": "dft", "energy_above_hull_meV_per_atom": 0, "magnetic_order": "none"}, "notes_on_the_results": {"notes": ["As the potential relaxes it, without DFT, the interstitial can rest in several forms. Form A is at (0.50, 0.20, 0.00), with 1 Al at 2.22 Å and 2 Si at 2.30 Å (1 atom of Al has moved 1.1 Å). Form B, which is 0.28 eV higher, is at (0.00, 0.50, 0.24), with 2 Si at 2.42 Å, 4 Y at 2.54 to 2.83 Å and 1 Al at 2.55 Å.", "On the potential's interstitial and saddle, r²SCAN found forces of 0.16 eV/Å (rms). Relaxing them in r²SCAN moved atoms by up to 0.08 Å. That took 1 step for the interstitial and 1 step for the saddle.", "Of 15 candidate hops, the potential has a finished band for 11. The search dropped 2 of the 15 beforehand, for lying over about 5 eV halfway or for sliding to another resting place. With no correction for the cell's size, it has the limiting hop's top at 0.95 eV. The lowest hops that this calculation left to the potential are one from form A to form A, of 2.33 Å along b, with its top at 0.82 eV; one from form A to form B, of 2.58 Å in the bc plane, at 0.89 eV; one from form A to form B, in which 2 atoms move together, by 2.39 and 2.09 Å, at 1.50 eV. Those with no finished band include one from form A to form A, in which 2 atoms move, by 3.48 and 2.09 Å, whose roughly relaxed middle lies at 1.24 eV (though its saddle is probably over 1.32).", "Joining hops into one network in all three directions takes 1.66 eV, by a calculation that rests partly on structures which only the potential relaxed.", "In the supercell the potential has 0.95 eV for the saddle that limits its own easiest path, and on the same structures, with no atom moved, a second potential, PET-OMat, has 0.85 eV."]}, "run_times": {"this_property": ["The learned potential PET-MAD, relaxations and nudged elastic bands for an interstitial's hops, then single points of the smaller cell in PET-OMat (61 atoms, at least 11 paths, minima and saddles relaxed again with 241 atoms): 79 min on 16 vCPUs (AMD EPYC).", "The learned potential PET-MAD, finite-difference Hessian to precondition DFT's steps, 2 runs (61 atoms): 36 s each on 4 vCPUs (Intel Xeon).", "r²SCAN single point, 5 runs (61 atoms, 48 k-points): 33 s to 2.2 min each on 16 vCPUs (AMD EPYC), summing to 5.0 min.", "Together these used 22 vCPU-hours."]}}